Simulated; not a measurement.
{"formula": "Y2Ir2Sn", "space_group": "Immm", "property": "orbital make-up of the electronic states", "method": {"name": "r²SCAN, with Löwdin's projections of the states", "program": "our DFT code", "known_error": "In our tests on 61 crystals, our DFT code and VASP agreed within 0.05 eV on a centre and 1 point on a share nine times in ten, but another choice of orbitals often changes a share by 10 to 60% of itself, and typically moves a centre by 0.1 eV, or by 0.3 for an early metal's d and 0.7 for a metal's p."}, "notes": ["Our DFT code projects the states on free atoms' orbitals, made orthogonal by Löwdin's method, and our own script averages over energy, so counts and shares are approximate.", "A shell's centre is the mean energy of the middle 80% of its filled states, over all its element's atoms, and its marks are the means around their 10% and 90% points. Its count includes its share of the bonds, so a formally empty shell has one too.", "Energies are from the Fermi level, and states are counted down to −12 eV, or −17 for Y 4d, Sn 5s and Sn 5p. A shell may have gaps between its marks, so its centre is a mean and needn't be a level. Weight in a distant band can pull a mark far out, and the centre too.", "Densities of states are of both spins, and are converged to about 5%, except beside narrow peaks and in dips. Those at the Fermi level are averaged over about 0.1 eV, so beside a steep edge they take in its tail.", "The rest of the states lies in shells that aren't named, such as most elements' outer s, or in no orbital, as between the atoms. Most metals' empty p shells aren't projected on, so their neighbours' counts and shares take in part of that weight.", "The d shell of Y is wide enough to take in part of the neighbours' states, so its weight in the filled states and at the Fermi level can be too high.", "These states are calculated without spin–orbit coupling, which would split Ir 5d and Sn 5p."], "structure": {"cell": {"a": 4.349, "b": 5.842, "c": 8.461}, "sites": [["Y", "4i", 0, 0, 0.2955], ["Ir", "4g", 0, 0.2808, 0], ["Sn", "2b", 0, 0.5, 0.5]], "relaxed_in": "r²SCAN", "starting_structure": "a calculated one from the Alexandria database"}, "values": {"filled_shells": {"Y 4d": {"electrons_per_atom": 2.0, "centre_eV": -2.68, "lower_mark_eV": -5.7, "upper_mark_eV": -0.4}, "Ir 5d": {"electrons_per_atom": 8.1, "centre_eV": -2.74, "lower_mark_eV": -4.3, "upper_mark_eV": -1.0}, "Sn 5s": {"electrons_per_atom": 1.3, "centre_eV": -8.3, "lower_mark_eV": -9.2, "upper_mark_eV": -3.4}, "Sn 5p": {"electrons_per_atom": 2.9, "centre_eV": -3.32, "lower_mark_eV": -5.6, "upper_mark_eV": -0.5}}, "states_at_the_fermi_level_per_eV_per_atom": 0.58, "mean_states_per_eV_per_atom_in_ranges_from_the_fermi_level": {"−1.5 to 0 eV": 0.64, "−0.3 to 0 eV": 0.69, "0 to 0.3 eV": 0.59, "0 to 1.5 eV": 0.65}, "shares_at_the_fermi_level_percent": {"Ir 5d": 41, "Y 4d": 29, "Sn 5p": 20, "Sn 5s": 1, "the rest": 9}, "states_at_the_fermi_level_per_eV_per_atom_of_its_element": {"Y 4d": 0.42, "Ir 5d": 0.59, "Sn 5s": 0.036, "Sn 5p": 0.56}}, "ground_state": {"method": "r²SCAN", "program": "our DFT code", "energy_above_hull_meV_per_atom": 22, "magnetic_order": "none"}, "notes_on_the_results": {"notes": ["Within 1.5 eV of the Fermi level the density of states, per eV and atom and averaged over about 0.1 eV, is highest (0.93) at +0.60 eV. Within 1.5 eV of the Fermi level it is lowest (0.46) at −0.75 eV.", "The remaining notes are on the crystal's structure and ground state.", "The crystal lies 22 meV per atom above another structure of this formula, one from Alexandria in space group C2/c."]}, "run_times": {"this_property": ["Our DFT code, r²SCAN single point with density of states (5 atoms, 10×10×10 k-mesh, 19×19×19 k-mesh for the density of states): 29 s on 16 vCPUs (AMD EPYC)."]}}